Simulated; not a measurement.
{"formula": "Y2TeO6", "space_group": "P2_1/c", "property": "spin–orbit splittings at the band edges", "method": {"name": "r²SCAN with spin–orbit coupling", "program": "dft", "known_error": "In our tests on 11 semiconductors with no atom heavier than tellurium, r²SCAN's split-off energies were typically 5% under the measured ones (in Carrier and Wei, arXiv:cond-mat/0403409), while its gaps are usually too narrow, and its spin splittings have had only one test against measurement (Sakano et al., arXiv:1205.3005)."}, "notes": ["The bands, and so the gap, were made self-consistent with spin–orbit coupling, with no atom moved.", "The crystal has an inversion, which with time reversal keeps every level twofold, so no band's spins are split.", "Coordinates of k are in the reciprocal axes of the conventional cell.", "The remaining notes are on the crystal's structure and ground state.", "The gap in r²SCAN is typically 20 to 30% too narrow, by our tests."], "values": {"r²SCAN_gap_without_the_coupling_eV": 4.32, "r²SCAN_gap_with_the_coupling_eV": 4.33, "valence_top_at": "near k = (0.24, 0.01, −0.31)", "conduction_bottom_at": "Γ", "valence_spin_splitting_meV": 0, "valence_spin_splitting_coefficient_α_eV_Å": 0, "conduction_spin_splitting_meV": 0, "conduction_spin_splitting_coefficient_α_eV_Å": 0}, "structure": {"cell": {"a": 5.454, "b": 5.719, "c": 9.255, "beta": 119.73}, "sites": [["Y", "4e", 0.3061, 0.0703, 0.7651], ["Te", "2a", 0, 0, 0], ["O", "4e", 0.0414, 0.1002, 0.2071], ["O", "4e", 0.2566, 0.7402, 0.1083], ["O", "4e", 0.3293, 0.1784, 0.0471]], "relaxed_in": "r²SCAN", "starting_structure": "a calculated one from the Alexandria database"}, "ground_state": {"method": "r²SCAN", "program": "dft", "energy_above_hull_meV_per_atom": 67, "magnetic_order": "none"}, "notes_on_the_results": {"notes": ["Without the coupling, neither edge is a threefold level that lies clear of the other bands, so no split-off energy is given.", "The remaining notes are on the crystal's structure and ground state.", "The crystal lies 67 meV per atom above another structure of this formula, a measured one (COD 2213598) in space group P2_12_12_1."]}, "run_times": {"this_property": ["r²SCAN+SOC single point with band energies (18 atoms, 36 k-points, with a search for the band edges over many further k-points): 14 s on 16 vCPUs (AMD EPYC)."]}}